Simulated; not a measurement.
{"formula": "Ca2Si", "space_group": "Pnma", "property": "point defect", "of": {"defect": "Na on Ca's site", "site": ["Ca", "4c", 0.0194, 0.25, 0.1776]}, "method": {"name": "r²SCAN supercell at one k-point, searched from several starting structures in PBEsol, corrected for its size, and set against HSE06's band edges", "program": "VASP 6.6.1, with our DFT code for the band edges and the permittivity, and pydefect 0.10.1 for the correction", "known_error": "Twenty-four acceptors' levels were 0.26 eV from measured ones on average, and mostly too deep; formation energies were 0.5 eV off for Schottky and Frenkel pairs, nearly all in halides, and a like calculation of neutral oxygen vacancies was 0.8 eV off."}, "notes": ["Only the nearest neighbours are listed, so longer bonds may be left out."], "values": {"host_band_gap_eV": 0.71, "stable_charges": [0, -1], "transition_levels": [{"charges": "0/-1", "above_valence_band_eV": 0.01, "below_conduction_band_eV": 0.7, "kind": "shallow acceptor"}], "formation_energy_with_fermi_level_at_valence_band_top_eV": {"0": 0.86, "-1": 0.87}, "formation_energy_with_fermi_level_in_mid_gap_eV": 0.52, "growth_for_these_energies": {"favours_the_defect": "most", "chemical_potentials_from_elements_at_0_K_eV": {"Na": 0.0, "Ca": -0.39}, "in_equilibrium_with": ["elemental Na", "solid Ca₅Si₃ from the Materials Project"]}}, "structure": {"cell": {"a": 7.619, "b": 4.815, "c": 9.007}, "sites": [["Ca", "4c", 0.0194, 0.25, 0.1776], ["Ca", "4c", 0.1537, 0.25, 0.5751], ["Si", "4c", 0.2534, 0.25, 0.8958]], "relaxed_in": "r²SCAN", "starting_structure": "a calculated one from the Materials Project"}, "ground_state": {"method": "r²SCAN", "program": "our DFT code", "energy_above_hull_meV_per_atom": 0, "magnetic_order": "none"}, "notes_on_the_results": {"notes": ["Charges from +1 to −1 were calculated, in a supercell of 48 atoms whose images lie 11.8 Å apart. There, at one mean-value k-point, away from Γ, VASP relaxed seven defect structures with PBEsol, and then, with r²SCAN, the best at each charge that the defect held. A relaxation stops, often at its first step in the second functional, once it is predicted to gain under 4 meV more in the first or 8 meV in the second, and that gain is counted. One that runs out of steps may have up to 50 meV left. The size correction (after Kumagai and Oba) uses a static permittivity of 23 to 27 by axis, from our DFT code's perturbation theory with r²SCAN. That functional gives this crystal a direct gap of only 0.54 eV, so the permittivity is a rough one, from a coarse k-mesh that avoids the points of high symmetry. Of two sites it is on the one that is lowest at a charge of −1, by 0.01 eV in PBEsol. Its other charges were started only there, and on another site its levels may differ.", "Aligned by the mean electrostatic potential, HSE06's valence-band top lies 0.10 eV below r²SCAN's, and its conduction-band bottom 0.07 eV above r²SCAN's, whose gap is 0.54 eV with the supercell's settings. Unless it is said below, a deep level stays put while those edges move, so its depth changes by that edge's shift.", "The level (0/−1) is shallow: no deeper state of its hole was found by a search that began in PBEsol, and a hydrogen-like model with a calculated band mass of 0.48 free-electron masses binds it by roughly 0.011 eV.", "At a charge of −1, it has 5 Si at 3.13 to 3.76 Å and 6 Ca at 3.46 to 3.81 Å, where Ca had 5 Si at 3.10 to 3.56 Å and 6 Ca at 3.54 to 3.72 Å.", "The remaining notes are on the crystal's structure and ground state.", "At its size, the gap in r²SCAN is typically 20 to 40% too narrow, by our tests, and can be under half the real one."]}, "run_times": {"this_property": ["Our DFT code, r²SCAN single point (12 atoms, 45 k-points): 7 s on 4 vCPUs (AMD EPYC).", "Our DFT code, HSE06 single point with band energies (12 atoms, 54 k-points, bands at 2 k-points): 88 s on 16 vCPUs (AMD EPYC).", "Our DFT code, r²SCAN single point with band energies (12 atoms, 72 k-points, bands at 4 k-points): 14 s on 4 vCPUs (AMD EPYC).", "Our DFT code, r²SCAN DFPT permittivity and Born charges with their ground state (12 atoms, 45 k-points): 2.3 min on 16 vCPUs (AMD EPYC).", "Our DFT code, r²SCAN DFPT Γ-point phonons with their ground state (12 atoms, 45 k-points): 6.8 min on 16 vCPUs (AMD EPYC).", "pydefect, finite-size charge corrections, 6 runs: 2 to 3 s each on 4 vCPUs (AMD EPYC), summing to 13 s.", "Its runs, timed or not, include those on the perfect crystal, and any on an element, but not those behind its hull of competing phases."]}}